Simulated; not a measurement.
{"formula": "Au2PbBi", "space_group": "Amm2", "property": "orbital make-up of the electronic states", "method": {"name": "r²SCAN, with Löwdin's projections of the states", "program": "our DFT code", "known_error": "In our tests on 61 crystals, our DFT code and VASP agreed within 0.05 eV on a centre and 1 point on a share nine times in ten, but another choice of orbitals often changes a share by 10 to 60% of itself, and typically moves a centre by 0.1 eV, or by 0.3 for an early metal's d and 0.7 for a metal's p."}, "notes": ["Our DFT code projects the states on free atoms' orbitals, made orthogonal by Löwdin's method, and our own script averages over energy, so counts and shares are approximate.", "A shell's centre is the mean energy of the middle 80% of its filled states, over all its element's atoms, and its marks are the means around their 10% and 90% points. Its count includes its share of the bonds, so a formally empty shell has one too.", "Energies are from the Fermi level, and states are counted down to −12 eV, or −17 for Pb 6s, Pb 6p, Bi 6s and Bi 6p. A shell may have gaps between its marks, so its centre is a mean and needn't be a level. Weight in a distant band can pull a mark far out, and the centre too.", "Densities of states are of both spins, and are converged to about 5%, except beside narrow peaks and in dips. Those at the Fermi level are averaged over about 0.1 eV, so beside a steep edge they take in its tail.", "The rest of the states lies in shells that aren't named, such as most elements' outer s, or in no orbital, as between the atoms. Most metals' empty p shells aren't projected on, so their neighbours' counts and shares take in part of that weight.", "These states are calculated without spin–orbit coupling, which would split Au 5d, Bi 6p and Pb 6p."], "values": {"filled_shells": {"Au 5d": {"electrons_per_atom": 9.7, "centre_eV": -4.61, "lower_mark_eV": -5.7, "upper_mark_eV": -3.3}, "Pb 6s": {"electrons_per_atom": 1.9, "centre_eV": -8.23, "lower_mark_eV": -9.8, "upper_mark_eV": -2.4}, "Pb 6p": {"electrons_per_atom": 2.3, "centre_eV": -3.27, "lower_mark_eV": -7.2, "upper_mark_eV": -0.5}, "Bi 6s": {"electrons_per_atom": 1.9, "centre_eV": -10.96, "lower_mark_eV": -12.2, "upper_mark_eV": -4.4}, "Bi 6p": {"electrons_per_atom": 3.2, "centre_eV": -3.2, "lower_mark_eV": -6.5, "upper_mark_eV": -0.5}}, "states_at_the_fermi_level_per_eV_per_atom": 0.42, "mean_states_per_eV_per_atom_in_ranges_from_the_fermi_level": {"−1.5 to 0 eV": 0.42, "−0.3 to 0 eV": 0.4, "0 to 0.3 eV": 0.43, "0 to 1.5 eV": 0.39}, "shares_at_the_fermi_level_percent": {"Bi 6p": 36, "Pb 6p": 31, "Au 5d": 11, "Pb 6s": 3, "Bi 6s": 2, "the rest": 17}, "states_at_the_fermi_level_per_eV_per_atom_of_its_element": {"Au 5d": 0.094, "Pb 6s": 0.051, "Pb 6p": 0.52, "Bi 6s": 0.027, "Bi 6p": 0.61}}, "structure": {"cell": {"a": 4.219, "b": 4.167, "c": 11.066}, "sites": [["Au", "2a", 0, 0, 0], ["Au", "2b", 0.5, 0, 0.1809], ["Pb", "2a", 0, 0, 0.735], ["Bi", "2b", 0.5, 0, 0.4455]], "relaxed_in": "r²SCAN", "starting_structure": "a calculated one, made by putting other elements into a structure from the Materials Project or the Crystallography Open Database and relaxing it with the learned potential PET-OMat"}, "ground_state": {"method": "r²SCAN", "program": "our DFT code", "energy_above_hull_meV_per_atom": 19, "magnetic_order": "none"}, "notes_on_the_results": {"notes": ["Within 1.5 eV of the Fermi level the density of states, per eV and atom and averaged over about 0.1 eV, is highest (0.45) at −0.70 eV. Within 1.5 eV of the Fermi level it is lowest (0.34) at +1.40 eV.", "The remaining notes are on the crystal's structure and ground state.", "The crystal lies 19 meV per atom above another structure of this formula, one from OQMD in space group P-6m2."]}, "run_times": {"this_property": ["Our DFT code, r²SCAN single point with density of states (4 atoms, 9×9×9 k-mesh, 4,624-point k-mesh for the density of states): 19 s on 16 vCPUs (AMD EPYC)."]}}